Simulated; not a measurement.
{"formula": "Mg2TeS", "space_group": "P3m1", "property": "spontaneous polarisation and its reversal", "method": {"name": "r²SCAN+rVV10, by the Berry phase along a path from a relaxed non-polar structure, at 0 K", "program": "The DFT code, with our own scripts for that structure, the path, the branch and the barrier", "known_error": "In our tests on 22 ferroelectric phases, the polarisation at 0 K was typically 28% from the one measured at finite temperature and usually too high, by half or more in all five with barriers under 5 meV per atom. At worst it was 6.6 times the measured one in SrBi₂Ta₂O₉ and 3.5 times in Sn₂P₂S₆, or 1.9 and 2.3 times other published values, which we took up only after seeing those misses. No measurement tests the barrier or the field."}, "notes": ["The polarisation is the change from the reference, a non-polar structure halfway to the reversed crystal, on the one branch that the Berry phase follows over 6 points of a path from there to the crystal, which are interpolated and not relaxed. It is the charge that this route carries, and one that moves other atoms, or turns whole molecules, can give another size or the opposite sign.", "The reference was relaxed with its symmetry held, and is given with its own axes, origin and order of sites.", "The shifts of the crystal's sites run from the reference to the crystal, and are measured from the mean of the S atoms.", "The reference is the top of the path. Another route could be easier.", "The ideal field comes from the path's steepest slope of the energy against the polarisation, with the whole crystal turning over at once. Real crystals switch at far lower fields, by moving the walls between domains, if they don't break down first.", "Of two far references that were found, DFT was given only the one that a learned potential, PET-OMat, chose after relaxing each itself. No value here is the potential's.", "References were sought only in the crystal's primitive cell. An antipolar order that needs a larger cell wasn't tried, and could lie far lower, even below the crystal.", "Beside a near reference, a far one is taken for the top of the polar well only where a firm path with a low barrier leads to it.", "The values leave out spin–orbit coupling.", "The remaining notes are on the crystal's structure and ground state.", "The gap in r²SCAN+rVV10 is typically 20 to 30% too narrow, by our tests.", "With spin–orbit coupling a gap in r²SCAN+rVV10 is usually too narrow, so it needn't be nearer the real one than the gap without."], "caution": "Some of these results are doubtful; see the notes after them.", "structure": {"cell": {"a": 4.275, "c": 6.96}, "sites": [["Mg", "1a", 0, 0, 0], ["Mg", "1b", "1/3", "2/3", 0.4371], ["Te", "1a", 0, 0, 0.5984], ["S", "1b", "1/3", "2/3", 0.0867]], "relaxed_in": "r²SCAN+rVV10", "starting_structure": "a calculated one from the Open Quantum Materials Database"}, "values": {"spontaneous_polarisation_μC_per_cm2": 48.3, "switching_barrier_upper_bound_meV_per_atom": 125, "polar_well_depth_upper_bound_meV_per_atom": 125, "ideal_switching_field_upper_bound_MV_per_cm": 35.9, "its_components_along_the_axes_μC_per_cm2": {"c": -48.3}, "quanta_between_branches_μC_per_cm2": {"c": 101}, "shifts_along_the_polarisation_Å": {"Mg1": 0.6, "Mg2": 1.04, "Te": -0.08, "S": 0.0}, "reference_band_gap_eV": 2.11, "reference_energy_above_the_crystal_meV_per_atom": 125, "reference_structure": {"space_group": "P-6m2", "cell": {"a": 4.611, "c": 5.732}, "sites": [["Mg", "1a", 0, 0, 0], ["Mg", "1d", "1/3", "2/3", 0.5], ["Te", "1b", 0, 0, 0.5], ["S", "1c", "1/3", "2/3", 0]]}}, "ground_state": {"method": "r²SCAN+rVV10", "program": "dft", "energy_above_hull_meV_per_atom": 91, "magnetic_order": "none"}, "notes_on_the_results": {"notes": ["Those differ slightly, which adds to the error of any difference between the runs, and can by itself fail a check.", "The path has a gap at every point that was calculated.", "The search went on to far references, which take a large shear, or a shift of over 1.2 Å for some atom or 0.56 Å as a root mean square. Their paths' values are printed only for comparison, since a real crystal may well not switch by so long a route.", "A far one, in space group P4/mmm, lies 76.7 meV per atom above the crystal. Its unrelaxed path's barrier is 160 meV per atom, and it carries 48.3 μC/cm².", "The remaining notes are on the crystal's structure and ground state.", "Another structure of this formula, one from Alexandria in space group I-42d, lies 35 meV per atom below the crystal."]}, "run_times": {"this_property": ["r²SCAN+rVV10 relaxation, 5 runs (4 atoms): from 7 s (100 k-points, 4 steps) to 13 s (96 k-points, 11 steps) on 4 vCPUs (AMD EPYC), summing to 47 s.", "r²SCAN+rVV10 single point (4 atoms, 448 k-points): 6 s on 4 vCPUs (AMD EPYC).", "r²SCAN+rVV10 single point with band energies, 4 runs (4 atoms): from 5 s (100 k-points, bands at 3 k-points) to 7 s (96 k-points, bands at 111 k-points) on 4 vCPUs (AMD EPYC), summing to 24 s.", "r²SCAN+rVV10 single point with Berry-phase polarisation, 15 runs (4 atoms): from 7 s (384 k-points) to 14 s (486 k-points) on 4 vCPUs (AMD EPYC), summing to 2.7 min.", "The learned potential PET-OMat, screening of polarisation-switching paths (4 atoms, 2 paths): 11 s on 4 vCPUs (AMD EPYC).", "r²SCAN+rVV10 single point with Berry-phase polarisation (4 atoms, 486 k-points): 17 s on 4 vCPUs (AMD EPYC).", "Together these used 18 vCPU-minutes."]}}